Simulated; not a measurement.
{"formula": "CsCeFeSe3", "space_group": "Cmcm", "property": "orbital make-up of the electronic states", "method": {"name": "r²SCAN+rVV10, with Löwdin's projections of the states", "program": "our DFT code", "known_error": "In our tests on 61 crystals, our DFT code and VASP agreed within 0.05 eV on a centre and 1 point on a share nine times in ten, but another choice of orbitals often changes a share by 10 to 60% of itself, and typically moves a centre by 0.1 eV, or by 0.3 for an early metal's d and 0.7 for a metal's p."}, "notes": ["Our DFT code projects the states on free atoms' orbitals, made orthogonal by Löwdin's method, and our own script averages over energy, so counts and shares are approximate.", "A shell's centre is the mean energy of the middle 80% of its filled states, over all its element's atoms, and its marks are the means around their 10% and 90% points. Its count includes its share of the bonds, so a formally empty shell has one too.", "Energies are from the Fermi level, and states are counted down to −12 eV, or −17 for Cs 5p, Ce 5d and Se 4p. A shell may have gaps between its marks, so its centre is a mean and needn't be a level. Weight in a distant band can pull a mark far out, and the centre too.", "Densities of states are of both spins, and are converged to about 5%, except beside narrow peaks and in dips. Those at the Fermi level are averaged over about 0.1 eV, so beside a steep edge they take in its tail.", "The empty d shell of Cs isn't projected on, though those of Ca, Sr and Ba are. So the other atoms' figures take in part of that weight, and can read up to about a fifth higher than they would beside one of those three.", "The rest of the states lies in shells that aren't named, such as most elements' outer s, or in no orbital, as between the atoms. Most metals' empty p shells aren't projected on, so their neighbours' counts and shares take in part of that weight.", "The d shell of Ce is wide enough to take in part of the neighbours' states, so its weight in the filled states and at the Fermi level can be too high.", "These states are calculated without spin–orbit coupling, which would split Ce 4f, Cs 5p and Se 4p.", "The remaining notes are on the crystal's structure and ground state.", "r²SCAN leaves the 4f electron of trivalent Ce at the Fermi level, which can make an insulator a metal. A partly filled 4f shell has several states in r²SCAN, and a calculation can end in one that is up to 0.1 eV per atom above the lowest.", "r²SCAN+rVV10 can give a metal moments that are too large, or that the real one lacks, and can choose the wrong order.", "r²SCAN puts the magnetic metals Cr, Fe and Co too low in energy beside many of their compounds, so this crystal's energy above the hull may be too high."], "caution": "The crystal's structure or ground state is in some doubt; see the notes after the results.", "values": {"filled_shells": {"Cs 5p": {"electrons_per_atom": 6.0, "centre_eV": -9.06, "lower_mark_eV": -9.3, "upper_mark_eV": -8.9}, "Ce 5d": {"electrons_per_atom": 2.0, "centre_eV": null, "lower_mark_eV": null, "upper_mark_eV": -1.5}, "Ce 4f": {"electrons_per_atom": 1.2, "centre_eV": -0.51, "lower_mark_eV": -2.3, "upper_mark_eV": -0.1}, "Fe 3d": {"electrons_per_atom": 6.4, "centre_eV": -3.59, "lower_mark_eV": -5.0, "upper_mark_eV": -0.8}, "Se 4p": {"electrons_per_atom": 4.8, "centre_eV": -2.96, "lower_mark_eV": -4.6, "upper_mark_eV": -1.6}}, "states_at_the_fermi_level_per_eV_per_atom": 0.19, "mean_states_per_eV_per_atom_in_ranges_from_the_fermi_level": {"−1.5 to 0 eV": 0.36, "−0.3 to 0 eV": 0.54, "0 to 0.3 eV": 0.23, "0 to 1.5 eV": 1.04}, "shares_at_the_fermi_level_percent": {"Ce 4f": 79, "Fe 3d": 14, "Se 4p": 3, "Ce 5d": 3, "the rest": 1}, "states_at_the_fermi_level_per_eV_per_atom_of_its_element": {"Ce 5d": 0.034, "Ce 4f": 0.91, "Fe 3d": 0.16, "Se 4p": 0.012}}, "structure": {"cell": {"a": 4.241, "b": 15.867, "c": 11.066}, "sites": [["Cs", "4c", 0, 0.2592, 0.25], ["Ce", "4a", 0, 0, 0], ["Fe", "4c", 0, 0.5313, 0.25], ["Se", "4c", 0, 0.9429, 0.25], ["Se", "8f", 0, 0.3808, 0.5686]], "relaxed_in": "r²SCAN+rVV10", "starting_structure": "a calculated one from the Alexandria database"}, "ground_state": {"method": "r²SCAN+rVV10", "program": "our DFT code", "energy_above_hull_meV_per_atom": 43, "magnetic_order": "ferrimagnetic", "kind_of_order_is_decided_in_this_method": false}, "notes_on_the_results": {"notes": ["Part of Ce 5d lies far down, among the s bands, which pull its lower mark down to −11.8 eV, and can pull its centre too, which comes out at −3.93 eV, so neither is given as a value.", "Within 1.5 eV of the Fermi level the density of states, per eV and atom and averaged over about 0.1 eV, is highest (3.62) at the upper end of that range. Unaveraged, it is under 0.002, as in a gap or a very light band, from about −1.13 to −0.68 eV.", "The remaining notes are on the crystal's structure and ground state.", "The magnetic order is undecided, since the lowest states are too close to rank with confidence.", "The ground state's bands, in r²SCAN+rVV10, touch or overlap only slightly, and that functional can close a real gap."]}, "run_times": {"this_property": ["Our DFT code, r²SCAN+rVV10 single point with density of states (12 atoms, 324 k-points, 1,536-point k-mesh for the density of states, spin-polarised): 7.5 min on 16 vCPUs (Intel Xeon)."]}}